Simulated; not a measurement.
{"fragment": "SiFI2", "formula": "SiFI2", "face": "NiSi(111)", "about": "Part of a network of reactions for the thermal atomic layer deposition of NiSi on itself. The slab was cut from the crystal at rev-vdW-DF2's lattice (a = 5.156, b = 3.364, c = 5.600 Å), and is 8.2 Å thick, with its lowest 57% of atoms held and Ni and Si outermost. In rev-vdW-DF2 it had the lowest surface energy, by only 1 to 3%, of 39 endings of 9 low-index faces that aren't polar, each in its smallest cell, at chemical potentials midway between those of the film's equilibria with its two neighbouring solids. In rev-vdW-DF2's tests of this slab with Cl, CO and an adatom, a finer k-mesh than the energies' moved an energy of adsorption by up to 0.01 eV (0.8%), a wider cell (where the site was the same) by 0.009 eV (0.7%), and more held layers by 0.03 eV (2.3%), where the percentages are of those energies' mean size.", "method": "Plane-wave PAW DFT. rev-vdW-DF2 made the structures and vibrations, from starts that learned potentials proposed, and r²SCAN+rVV10, optB88-vdW and RPBE are single points on those structures. optB88-vdW is close kin to rev-vdW-DF2, so their agreement shows little, and RPBE has no dispersion, so it binds large fragments too weakly. A star marks what is adsorbed. Each fragment is alone in its cell on a clean face, where a film that grows is crowded and rough. Energies are electronic, with no zero-point energy unless they say so. The slab is Ni42Si48, with its lowest 51 atoms held, in a cell of 1.16 nm² by 25 Å, with a dipole correction. Its k-mesh is 2×2 shifted for structures and 3×3 shifted for energies, which are extrapolated from a Gaussian smearing of 0.2 eV. Each energy had a search for lower electronic states. rev-vdW-DF2's also tested for a magnet, and the other methods have spin only where it found one. Free molecules and solids were relaxed in rev-vdW-DF2 too, in cells and meshes of their own, and each method has one cutoff for them and the slab. Atoms count as bonded within 1.22 times the sum of their covalent radii plus 0.1 Å, and hollows of different stacking aren't told apart. Wavenumbers are with the slab held still, so by the reduced mass the stretch of a bond to one of its atoms is too low, by up to about half where that atom is much the lighter.", "search": "The learned potential PET-MAD relaxed 56 starts, which were made by docking it at random sites. It then tried 32 changes to the lowest. Another learned potential relaxed 96 more starts. DFT relaxed 5 of the proposed structures.", "known_errors": ["Against 9 binding energies of H, O and small molecules on Ru, Rh and Ir, derived from measurements, the mean absolute error was 0.33 eV (29% of the mean size) in rev-vdW-DF2, 0.49 (43%) in r²SCAN+rVV10, 0.33 (29%) in optB88-vdW and 0.29 (25%) in RPBE. In rev-vdW-DF2, all of them were too strong. RPBE's error is mostly that of NH₃ and two alkanes, which it binds too weakly or not at all. In rev-vdW-DF2, 7 differences between them of over 0.2 eV (0.61 on average) were 25% off, and 100% had the right sign. So rev-vdW-DF2 missed our pass mark (0.2 eV and 25%, with differences under 50% off and 85% right in sign). Trends between faces are barely tested. No measured case had a halogen, a precursor or a large ligand, or was on Mo or a compound.", "A random 75 early fragments were searched again, about three times as hard and from another seed. In rev-vdW-DF2 that found a state over 0.1 eV lower (3% of a mean formation energy) in 6 of them, by at most 0.8 eV. The larger ones among them had had about 50 to 65 starts on PET-MAD, where later ones have 112."], "first_starts_that_became_something_else_on_PET-MAD": {"SiFI* + I*": 12, "SiF* + 2 I*": 6, "SiI* + F* + I*": 3, "SiI2* + F*": 1, "others": 1}, "formation_energy_eV": {"reaction": "HF(g) + SiH4(g) + 2 HI(g) → SiFI2* + 3.5 H2(g)", "rev-vdW-DF2": -4.01, "r²SCAN+rVV10": -4.22, "optB88-vdW": -4.1, "RPBE": -2.76, "range": "1.46 eV, 39% of their mean size (0.21 eV without RPBE)", "signs": "agree"}, "in_rev-vdW-DF2": {"bonded": "Si to 1 Ni; I to 1 Si", "bonds_to_the_slab_Å": {"Si2–Ni(s)": [2.18], "I3–Si(s)": [2.7]}, "own_bonds_Å": {"F1–Si2": 1.61, "Si2–I3": 2.75, "Si2–I4": 2.5}, "bader_charge_e": -0.11, "bader_charges_e": {"F1": -0.86, "Si2": 1.54, "I3": -0.35, "I4": -0.44}, "work_function_eV": {"clean": 4.92, "with_it": 4.95}, "d_band_centre_of_the_bonded_atoms_when_clean_eV": -2.02, "largest_move_of_a_slab_atom_Å": 0.11, "wavenumbers_cm-1": "16 22 38 53 68 93 128 164 194 253 377 825", "poses_and_their_eV_above_it_on_the_structures_mesh": [["Si to 1 Ni; I to 1 Si", 0.0], ["Si to 1 Ni; I to 1 Si", 0.06], ["Si to 1 Si", 0.18], ["Si to 1 Si; I to 1 Ni", 0.28]], "structure_Å": "F1 0.00 0.00 3.07; Si2 0.71 0.99 2.01; I3 -0.68 3.29 2.57; I4 2.96 1.43 3.02; Ni(s) 0.59 0.83 -0.16; Si(s) -0.01 3.11 -0.04"}, "run_times": ["a search for a fragment's poses with the learned potential PET-MAD (94 atoms): 320 s on 16 vCPUs (AMD EPYC).", "relaxations with a learned potential, and not DFT (94 atoms): 13 s on one shared H100.", "rev-vdW-DF2 relaxation of a slab, 6 runs (90 to 94 atoms): 40 to 169 s each on 16 vCPUs (AMD EPYC, Intel Xeon).", "rev-vdW-DF2 single point on a slab, with a search for lower electronic states, 3 runs (90 to 94 atoms): 27 to 255 s each on 16 vCPUs (AMD EPYC).", "r²SCAN+rVV10 single point on a slab, with a search for lower electronic states, 2 runs (90 to 94 atoms): 126 to 153 s each on 16 vCPUs (AMD EPYC).", "optB88-vdW single point on a slab, with a search for lower electronic states, 2 runs (90 to 94 atoms): 44 to 332 s each on 16 vCPUs (AMD EPYC, Intel Xeon).", "RPBE single point on a slab, with a search for lower electronic states, 2 runs (90 to 94 atoms): 29 to 117 s each on 16 vCPUs (AMD EPYC, Intel Xeon).", "rev-vdW-DF2 force constants of an adsorbate by finite differences in the DFT code (94 atoms): 305 s on 16 vCPUs (AMD EPYC)."]}